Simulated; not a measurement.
{"formula": "Ag2Nb4O11", "space_group": "Cc", "property": "second-order optical susceptibility", "method": {"name": "r²SCAN perturbation theory to third order, for the electrons at low frequency with the ions held", "program": "The DFT code, with our own scripts for the figures over directions", "known_error": "In our tests on 17 crystals with gaps over 1.5 eV in r²SCAN, a main entry was typically 15% from the one measured with infrared light and at worst 3 times it, in NaNO₂, and small entries were far rougher."}, "notes": ["The response has local fields but no excitons, and keeps r²SCAN's own gap, which is about 2.5 eV on its k-mesh, though a mesh can miss the band edges.", "d is half of χ⁽²⁾, in Voigt's notation with x along a, y along b and z normal to both. Symmetry, and Kleinman's at low frequency, gives the entries that aren't listed, and all change sign in the inverted crystal.", "A powder's d is Kurtz and Perry's root mean square over orientations, which ignores phase matching. The largest d is a size, without its sign.", "The remaining notes are on the crystal's structure and ground state.", "r²SCAN puts Cu's and Ag's filled d levels too high, so such a compound's gap is typically 0.8 to 1.5 eV too narrow, and can close."], "values": {"powder_d_pm_per_V": 9.49, "largest_d_with_pump_and_harmonic_polarised_alike_pm_per_V": 19.7, "light_polarised_for_that_d": "at θ = 5° from z and φ = 0° from x", "d_pm_per_V": {"d33": -19.6, "d32": -2.68, "d12": -2.34, "d11": -2.2, "d31": -1.71, "d13": -1.35}, "refractive_indices_for_light_polarised": {"at θ = 76° from z and φ = 0° from x": 2.396, "along b": 2.481, "at θ = 14° from z and φ = 180° from x": 2.523}, "miller_ratio_pm_per_V": 0.072}, "structure": {"cell": {"a": 11.048, "b": 6.106, "c": 12.822, "beta": 105.65}, "sites": [["Ag", "4a", 0, 0.2367, 0], ["Ag", "4a", 0.1588, 0.261, 0.4807], ["Nb", "4a", 0.0746, 0.3765, 0.7466], ["Nb", "4a", 0.2464, 0.0732, 0.2343], ["Nb", "4a", 0.3349, 0.2384, 0.9938], ["Nb", "4a", 0.3915, 0.4244, 0.7357], ["O", "4a", -0.0094, 0.3656, 0.5728], ["O", "4a", 0.0692, 0.019, 0.7362], ["O", "4a", 0.1474, 0.3645, 0.8943], ["O", "4a", 0.1831, 0.3617, 0.231], ["O", "4a", 0.2315, 0.087, 0.0744], ["O", "4a", 0.2259, 0.2558, 0.7044], ["O", "4a", 0.3022, 0.0071, 0.3871], ["O", "4a", 0.3385, 0.4896, 0.5774], ["O", "4a", 0.4087, 0.2452, 0.2587], ["O", "4a", 0.3999, 0.4142, 0.8885], ["O", "4a", 0.4534, 0.1353, 0.7358]], "relaxed_in": "r²SCAN", "starting_structure": "a measured one from the Crystallography Open Database"}, "ground_state": {"method": "r²SCAN", "program": "dft", "energy_above_hull_meV_per_atom": 4, "magnetic_order": "none"}, "notes_on_the_results": {"notes": ["Miller's ratio is the powder's d over the cube of the mean linear susceptibility. The run bounds its own numerical error at 0.01 pm/V in an entry of d."]}, "run_times": {"this_property": ["r²SCAN DFPT Raman tensors and χ⁽²⁾ with their ground state (34 atoms, 32 k-points, further k-points of its own for the field's response): 4.4 min on 16 vCPUs (AMD EPYC)."]}}